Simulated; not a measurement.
{"formula": "MnF5", "space_group": "Pnma", "property": "surface energy and band edges", "of": {"face": "(1 1 0)", "termination": "2 F, with 3 F at 0.25 Å beneath it as cut"}, "method": {"name": "r²SCAN+rVV10 on a slab", "program": "dft", "known_error": "Magnets with a gap are untested, and on ten faces of other crystals ionisation energies were on average 0.8 eV too low in r²SCAN and 0.4 eV off in HSE06, and up to 1.7 and 1.1 too low."}, "notes": ["The slab was started in the crystal's magnetic order, and no other was tried at the face.", "The band edges are the crystal's own, and leave out the face's states in the gap.", "Layers, chains or molecules can stay where the learned potential left them, with forces under the limit, so the outer atoms' moves are unsure.", "The moments are sizes, for each element's outermost atoms, however deep those lie. Each is within a sphere whose radius is about 0.4 of its atom's shortest bond, so a change in that bond at the face changes the value by that alone.", "The cut parts a slightly buckled plane of atoms, and a face that ends in the whole plane can have very different values.", "The cut breaks 5.6 Mn–F (1.69 to 1.92 Å) bonds per nm², for the two new faces together.", "The slab's atoms weren't shaken in DFT, so any distortion that orders the orbitals at the face may have been missed. In our tests with a U on six faces whose ions have a choice of orbitals, shaking lowered two surface energies, by 12 and 23%.", "The slab is bare and stoichiometric. A learned potential (PET-OMat) chose its cut and starting positions, from which r²SCAN+rVV10 relaxed it, with its middle held. A reconstruction may have been missed.", "The remaining notes are on the crystal's structure and ground state.", "Without a U, the gap in r²SCAN+rVV10 of a compound with moments on an open d shell can be several times too narrow.", "r²SCAN+rVV10 can choose the wrong magnetic order, or give one to a crystal that really has none."], "caution": "Some of these results are doubtful; see the notes after them.", "values": {"surface_energy_J_per_m2": 0.3, "ionisation_energy_eV": 9.74, "electron_affinity_eV": 9.4, "gap_at_face_eV": 0.16, "filled_surface_states_above_valence_top_eV": 0.18, "tensile_surface_stress_averaged_over_directions_N_per_m": 0.2, "outer_atoms_move_out_from_slab_middle_A": {"F": {"least": -2.15, "greatest": 0.06}}, "moment_within_spheres_of_topmost_atoms_μB": {"Mn": 1.66}, "their_moment_within_spheres_in_the_crystal_μB": {"Mn": 1.66}}, "structure": {"cell": {"a": 5.251, "b": 7.882, "c": 7.49}, "sites": [["Mn", "4c", 0.2635, 0.25, 0.0781], ["F", "4c", 0.0887, 0.25, 0.3048], ["F", "4c", 0.4252, 0.25, 0.8834], ["F", "4c", 0.4805, 0.25, 0.5301], ["F", "8d", 0.2266, 0.5369, 0.6191]], "relaxed_in": "r²SCAN+rVV10", "starting_structure": "a guess, made by putting other elements into another crystal's structure, and relaxing or resizing it with learned potentials", "slab": {"atoms": 120, "thickness_A": 21.8, "surface_cell": {"a": 7.49, "b": 9.47, "gamma": 90.0}}}, "ground_state": {"method": "r²SCAN+rVV10", "program": "dft", "energy_above_hull_meV_per_atom": 22, "magnetic_order": "ferromagnetic"}, "notes_on_the_results": {"notes": ["The electron affinity lies outside the usual range, so it may be wrong.", "Relaxing moves F atoms by up to 4.0 Å, so the values are of a face that has rearranged, and may no longer end as it was cut.", "A calculation of the band edges in HSE06 failed, since the slab's spins changed in one of its runs.", "The surface stress isn't converged with thickness: a thinner slab gives -0.4 N/m.", "In r²SCAN+U+rVV10 (U = 1.7 eV on Mn) the crystal has a gap of 0.44 eV. Here it's relaxed and cut without the U, which our slabs keep only for closed shells, or for magnets with a clear gap. The slab's d or f electrons may still have settled in other orbitals than the crystal's, which isn't checked directly.", "Another cut of this face, which the learned potential puts about as low or lower, wasn't calculated to the end or failed a check.", "The remaining notes are on the crystal's structure and ground state.", "Another structure of this formula, one built by analogy with a form of CrF₅, in space group Pbcm, lies 15 meV per atom below the crystal."]}, "run_times": {"this_property": ["The learned potential PET-OMat, first guess at the structure, which DFT may not use (24 atoms): 12 s on 4 vCPUs (AMD EPYC).", "The learned potential PET-OMat, screening and relaxations of candidate slabs, 4 runs: from 2.5 min (at most 96 atoms, 1 face) to 9.6 min (at most 96 atoms, 12 faces) on 16 vCPUs (AMD EPYC), summing to 23 min.", "r²SCAN+rVV10 relaxation in a fixed cell, 14 runs (spin-polarised, cell with vacuum): from 3.2 min (72 atoms, 9 k-points, 11 steps) to 25 min (144 atoms, 15 k-points, 10 steps) on 16 vCPUs (Intel Xeon), summing to 2.8 h.", "r²SCAN+rVV10 single point, 14 runs (spin-polarised): from 19 s (24 atoms, 96 k-points) to 27 min (120 atoms, 48 k-points, cell with vacuum) on 16 vCPUs, summing to 87 min.", "r²SCAN+rVV10 single point, 2 runs (144 atoms, 40 k-points, spin-polarised, cell with vacuum): 12 to 14 min each on 32 vCPUs (Intel Xeon).", "r²SCAN+rVV10 single point with band energies, 5 runs (spin-polarised): from 8 s (24 atoms, 36 k-points, bands at 1 k-point) to 20 min (120 atoms, 48 k-points, bands at 14 k-points, cell with vacuum) on 16 vCPUs (Intel Xeon), summing to 50 min.", "r²SCAN+rVV10 single point with band energies, 2 runs (144 atoms, 40 k-points, bands at 14 k-points, spin-polarised, cell with vacuum): 21 to 24 min each on 32 vCPUs (Intel Xeon).", "HSE06 single point, 3 runs (spin-polarised): from 93 s (24 atoms, 36 k-points) to 23 min (72 atoms, 9 k-points, cell with vacuum) on 16 vCPUs (Intel Xeon), summing to 41 min.", "Together these used 137 vCPU-hours.", "These runs were for 5 cuts of its faces together."]}}